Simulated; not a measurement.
{"formula": "Sr2VO4", "space_group": "Pna2_1", "property": "magnetic ground state among collinear orders", "method": {"name": "r²SCAN+U (U = 1 eV on V)", "program": "dft", "known_error": "On oxides and halides with a U in our tests, it told rightly whether a magnet has a net moment or is an antiferromagnet in 158 of 184, missed measured ordered moments by 0.3 μB on average, and gave an order to 10 of 11 that really have none. Its competing phases and elements may have used any of our builds. Put on one zero, their energies agreed within 0.13 meV per atom in nine of ten, but about one magnetic run in fifty ended in another state."}, "notes": ["The moments are spins alone, and a site's is that within a sphere whose radius is about 0.4 of its atom's shortest bond.", "A label such as V1 counts that element's sites, in the structure's order.", "A crystal with this formula and space group has been made, but this one began from another, predicted structure, and needn't have the same arrangement of atoms.", "A U can give moments to a compound with one d electron that really has none, as it does the metal SrVO₃, and VO₂, whose ions really pair."], "caution": "Some of these results are doubtful; see the notes after them.", "values": {"magnetic_order": "antiferromagnetic", "kind_of_order_is_decided_in_this_method": true, "net_moment_μB_per_formula_unit": 0.0, "site_moments_μB": {"V1": [0.7, -0.7], "V2": [0.72, -0.72]}, "list_of_orders": [{"order": "the ground state's order (spins opposed in none of the V1–V2 pairs at 4.00 Å, half at 4.94 Å and none of the V1–V1 pairs at 5.75 Å)", "energy_meV_per_magnetic_atom": -2.0}, {"order": "spins opposed in none of the V1–V2 pairs at 4.00 Å, half at 4.94 Å and all of the V1–V1 pairs at 5.75 Å", "energy_meV_per_magnetic_atom": -1.6}, {"order": "spins opposed in half of the V1–V2 pairs at 4.00 Å, half at 4.94 Å and half of the V1–V1 pairs at 5.75 Å", "energy_meV_per_magnetic_atom": -1.4}, {"order": "spins opposed in all of the V1–V2 pairs at 4.00 Å, all at 4.94 Å and none of the V1–V1 pairs at 5.75 Å", "energy_meV_per_magnetic_atom": -0.9}, {"order": "parallel spins", "energy_meV_per_magnetic_atom": 0}]}, "structure": {"cell": {"a": 14.03, "b": 5.805, "c": 10.136}, "sites": [["Sr", "4a", 0.0494, 0.2311, 0], ["Sr", "4a", 0.1205, 0.1903, 0.357], ["Sr", "4a", 0.1302, 0.7291, 0.778], ["Sr", "4a", 0.205, 0.6918, 0.1333], ["V", "4a", 0.0283, 0.2755, 0.6471], ["V", "4a", 0.2227, 0.6973, 0.4886], ["O", "4a", 0.012, 0.0647, 0.7693], ["O", "4a", 0.0274, 0.4694, 0.2173], ["O", "4a", 0.046, 0.7836, 0.0046], ["O", "4a", 0.1222, 0.8639, 0.5362], ["O", "4a", 0.1385, 0.3852, 0.5846], ["O", "4a", 0.1992, 0.1398, 0.1315], ["O", "4a", 0.209, 0.4501, 0.9251], ["O", "4a", 0.2426, 0.5073, 0.3536]], "relaxed_in": "r²SCAN+U (U = 1 eV on V)", "starting_structure": "a calculated one from the Open Quantum Materials Database"}, "ground_state": {"method": "r²SCAN+U", "program": "dft", "energy_above_hull_meV_per_atom": 8}, "notes_on_the_results": {"notes": ["By their coarse meshes of k-points, the list's energies can be several meV off.", "Another structure of this formula, a measured one (COD 1008477) in space group I4/mmm, lies 8 meV per atom below the crystal.", "Spins are parallel out to 4.61 Å, and opposed in half of the V1–V2 pairs at 4.94 Å and in all at 5.34 Å.", "This is the lowest state found from 47 collinear starts. The list's distances and energies, per V, are from rougher runs with fewer k-points, on the structure relaxed from parallel spins. With the full k-points, and relaxed only where that promised a gain, this state lies 2.0 meV per V below parallel spins. Relaxing this order promised next to no gain, so its structure is the one to which the parallel start relaxed. The list leaves out further states, from −1.2 up.", "The electrons with a U may settle in several states, and this is the lowest that a search found in this cell."]}}